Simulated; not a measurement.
{"formula": "MgMoF5", "space_group": "P2_1/c", "property": "relaxed structure and formation energy", "method": {"name": "r²SCAN+U (U = 2.7 eV on Mo)", "program": "dft", "known_error": "On oxides and halides with a U in our tests, it missed measured formation enthalpies by 0.03 eV per atom and volumes by 1% on average. Its competing phases and elements may have used any of our builds. Put on one zero, their energies agreed within 0.13 meV per atom in nine of ten, but about one magnetic run in fifty ended in another state."}, "notes": ["The hull is built from a list of measured and predicted phases of these elements, in the same method. Most of those were relaxed by a learned potential and then loosely by DFT, which in a few left the potential's cell as it was.", "The energies of the metals with a U, and of O₂, F₂ and Cl₂, each have a shift that is fitted to measured formation enthalpies.", "In our tests on fluorides of Cr and Co, the method favoured the metal's higher valence by about 0.2 eV per metal atom, which bears on the energy above the hull.", "A label such as F1 counts that element's sites, in the structure's order.", "The formation energy is relative to hcp Mg, Mo's fitted energy and F₂'s fitted energy.", "The gap in r²SCAN+U may be too narrow, but a U on Mo or W can also open a gap in a crystal that is really a metal.", "r²SCAN+U can choose the wrong magnetic order, or give one to a crystal that really has none."], "caution": "Some of these results are doubtful; see the notes after them.", "structure": {"cell": {"a": 5.073, "b": 10.119, "c": 7.653, "beta": 108.72}, "sites": [["Mg", "4e", -0.0239, -0.0078, 0.2845], ["Mo", "4e", 0.3959, 0.2407, 0.1319], ["F", "4e", 0.073, 0.1139, 0.1179], ["F", "4e", 0.1438, 0.1019, 0.5101], ["F", "4e", 0.2623, 0.6394, 0.8284], ["F", "4e", 0.3662, 0.586, 0.2499], ["F", "4e", 0.3492, 0.166, 0.8672]], "relaxed_in": "r²SCAN+U (U = 2.7 eV on Mo)", "before_relaxation": {"source": "a calculated one from the Alexandria database", "space_group": "P2_1/c", "cell": {"a": 5.408, "b": 10.241, "c": 8.019, "beta": 107.34}, "sites": [["Mg", "4e", 0.012, 0.0101, 0.3051], ["Mo", "4e", 0.4263, 0.2455, 0.1436], ["F", "4e", 0.1287, 0.1147, 0.1415], ["F", "4e", 0.1526, 0.1026, 0.5346], ["F", "4e", 0.2634, 0.627, 0.8339], ["F", "4e", 0.3196, 0.5949, 0.2579], ["F", "4e", 0.4006, 0.1858, 0.8867]]}}, "values": {"formation_energy_eV_per_atom": -3.172, "energy_above_hull_meV_per_atom": 75, "band_gap_eV": 3.96, "gap_is_direct": false, "least_direct_gap_eV": 3.98, "density_g_per_cm3": 3.84, "volume_Å3_per_atom": 13.29, "magnetic_order": "ferromagnetic", "kind_of_order_is_decided_in_this_method": false, "net_moment_μB_per_formula_unit": 3.0, "dimensions_of_bonding": 3, "is_polar": false, "nearest_neighbours_Å": {"Mg–F": 1.92, "Mo–F": 2.01}, "neighbours": {"Mg": "6 F at 1.92 to 2.32 Å [MgF₆ octahedron, uneven bonds, angles 74 to 113°]", "Mo": "6 F at 2.01 to 2.11 Å [MoF₆ octahedron, angles 79 to 101°]", "F1, F3 and F4": "1 Mg at 1.92 to 1.95 Å and 1 Mo at 2.01 to 2.06 Å", "F2": "2 Mg at 2.00 and 2.09 Å and 1 Mo at 2.07 Å", "F5": "2 Mo at 2.10 and 2.11 Å (131° apart) and 1 Mg at 2.32 Å"}, "shortest_distances_of_other_pairs_Å": {"Mg–Mg": 3.23, "Mg–Mo": 3.35, "Mo–Mo": 3.83}, "lowest_mixture_of_other_formulas": [{"formula": "MoF3", "space_group": "R-3c", "share_of_atoms": 0.571, "formation_energy_eV_per_atom": -2.795, "structure_is_from": "the Materials Project"}, {"formula": "MgF2", "space_group": "P4_2/mnm", "share_of_atoms": 0.429, "formation_energy_eV_per_atom": -3.849, "structure_is_from": "the Materials Project"}], "energy_above_that_mixture_meV_per_atom": 75}, "notes_on_the_results": {"notes": ["DFT reaches this structure both by itself and after a learned potential has taken the relaxation's first steps. No distortion of lower symmetry was looked for, except any that an order of spins or orbitals brings, so the crystal may be unstable against one.", "Through its 6 F, Mg shares edges with 1 Mg and 1 Mo, and corners with 5 Mo. Through its 6 F, Mo shares an edge with 1 Mg, and corners with 5 Mg and 2 Mo (Mo–F–Mo 131°).", "Another structure of this formula, one from the Materials Project in space group C2/c, lies 5 meV per atom below the crystal. That structure has a formation energy of −3.177 eV per atom and 13.5 Å³ per atom, and is listed with 14 atoms in its primitive cell. On its own mesh of k-points, that structure's gap is 4.3 eV in r²SCAN+U (a full calculation may find another magnetic order, and a gap that differs by about 1 eV).", "The magnetic order is undecided, since the lowest states are too close to rank with confidence.", "The gap depends on the order: in r²SCAN+U and on the same k-points, another state, with opposed spins and no net moment, has a gap that is 0.08 eV wider.", "Occupations of the d shells' natural orbitals, out of 1 for each spin, with U = 2.7 eV on Mo: Mo, majority 0.98 × 3, 0.23, 0.21 and minority 0.21, 0.18, 0.10, 0.08 × 2.", "The band gap is indirect, from a point near k = (0.26, 0, −0.56) to the zone-boundary point k = (0.5, 0, 0). Both edges of the gap belong to the majority spin. The least direct gap within one spin lies at the zone-boundary point k = (0.5, 0, 0). Here k is in the reciprocal axes of the conventional cell."]}, "run_times": {"relaxation_and_ground_state": ["The learned potential PET-MAD, first guess at the structure, which DFT may not use (28 atoms): 19 s on 4 vCPUs (AMD EPYC).", "r²SCAN+U single point, 32 runs (spin-polarised): from 10 s (28 atoms, 36 k-points, light settings) to 87 s (28 atoms, 144 k-points) on 16 vCPUs, summing to 13 min.", "r²SCAN+U relaxation, 6 runs (28 atoms, spin-polarised): from 12 s (20 k-points, 2 steps) to 38 s (24 k-points, 9 steps) on 16 vCPUs (AMD EPYC), summing to 2.3 min.", "r²SCAN+U single point (28 atoms, 36 k-points, light settings): 23 s on 4 vCPUs (AMD EPYC).", "r²SCAN+U single point with band energies, 3 runs (28 atoms, 144 k-points, spin-polarised): from 27 s (bands at 9 k-points) to 51 s (bands at 78 k-points) on 16 vCPUs (AMD EPYC), summing to 1.9 min.", "Together these used 4.7 vCPU-hours."]}}